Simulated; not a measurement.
{"formula": "Cu2HgSiSe3S", "space_group": "Cm", "property": "point defect", "of": {"defect": "N on S's site"}, "method": {"name": "r²SCAN supercell at one k-point, searched from several starting structures in PBEsol, corrected for its size, and set against HSE06's band edges", "program": "VASP 6.6.1, with our DFT code for the band edges and the permittivity, and pydefect 0.10.1 for the correction", "known_error": "Twenty-four acceptors' levels were 0.26 eV from measured ones on average, and mostly too deep; formation energies were 0.5 eV off for Schottky and Frenkel pairs, nearly all in halides, and a like calculation of neutral oxygen vacancies was 0.8 eV off."}, "notes": ["N₂ is taken as no richer than at 1000 K and 1 bar, and all else is at 0 K.", "Only the nearest neighbours are listed, so longer bonds may be left out.", "The remaining notes are on the crystal's structure and ground state.", "r²SCAN puts Cu's and Ag's filled d levels too high, so such a compound's gap is typically 0.6 to 1.1 eV too narrow, and can close."], "caution": "Some of these results are doubtful; see the notes after them.", "structure": {"cell": {"a": 8.026, "b": 8.051, "c": 6.669, "beta": 126.51}, "sites": [["Cu", "4b", 0, 0.2351, 0], ["Hg", "2a", 0.501, 0, 0.4883], ["Si", "2a", 1.0006, 0, 0.4774], ["Se", "2a", 0.6435, 0, 0.2122], ["Se", "4b", 0.1289, 0.2204, 0.7511], ["S", "2a", 0.0912, 0, 0.2314]], "relaxed_in": "r²SCAN", "starting_structure": "a calculated one from the Open Quantum Materials Database"}, "values": {"host_band_gap_eV": 1.08, "stable_charges": [0, -1], "transition_levels": [{"charges": "0/-1", "above_valence_band_eV": 0.05, "below_conduction_band_eV": 1.03, "kind": "shallow acceptor"}], "formation_energy_with_fermi_level_at_valence_band_top_eV": {"0": 3.29, "-1": 3.34}, "formation_energy_with_fermi_level_in_mid_gap_eV": 2.8, "growth_for_these_energies": {"favours_the_defect": "most", "chemical_potentials_from_elements_at_0_K_eV": {"N": -1.83, "S": -0.88}, "in_equilibrium_with": ["the phases into which the crystal would decompose, in its place", "elemental Hg", "solid HgSe from the Materials Project", "solid Cu₅Si₂S₇ (structure by analogy)", "solid Hg₂SiSe₄ (structure by analogy)", "solid Cu₂HgSiSe₄ from the Materials Project", "solid Si₃N₄ from the Materials Project"]}}, "ground_state": {"method": "r²SCAN", "program": "our DFT code", "energy_above_hull_meV_per_atom": 11, "magnetic_order": "none"}, "notes_on_the_results": {"notes": ["Charges from +1 to −1 were calculated, in a supercell of 48 atoms whose images lie 10.5 Å apart. There, at one mean-value k-point, away from Γ, VASP relaxed ten defect structures with PBEsol, and then, with r²SCAN, the best at each charge that the defect held. A relaxation stops, often at its first step in the second functional, once it is predicted to gain under 4 meV more in the first or 8 meV in the second, and that gain is counted. One that runs out of steps may have up to 50 meV left. The size correction (after Kumagai and Oba) uses a static permittivity of 11.7 to 16.2 by axis, from our DFT code's perturbation theory with r²SCAN. That functional gives this crystal a direct gap of only 0.37 eV, so the permittivity is a rough one, from a coarse k-mesh that avoids the points of high symmetry.", "Aligned by the mean electrostatic potential, HSE06's valence-band top lies 0.57 eV below r²SCAN's, and its conduction-band bottom 0.13 eV above r²SCAN's, whose gap is 0.37 eV with the supercell's settings. These values leave out spin–orbit coupling, which narrows the ground state's gap by 0.02 eV. Unless it is said below, a deep level stays put while those edges move, so its depth changes by that edge's shift.", "The level (0/−1) is shallow: no deeper state of its hole was found by a search that began in PBEsol, and a hydrogen-like model with a calculated band mass of 0.7 free-electron masses binds it by roughly 0.047 eV.", "At a charge of −1, it has 1 Si at 1.70 Å, 2 Cu at 1.96 Å and 1 Hg at 2.26 Å, where S had 1 Si at 2.15 Å, 2 Cu at 2.27 Å and 1 Hg at 2.65 Å.", "These energies put the crystal 11 meV per atom above its competing phases of other formulas, which is within the functional's error, so it is taken as level with them, which narrows the chemical potentials' range or fixes them.", "At a charge of −1 at least one starting structure didn't settle, or rearranged the whole cell, and is left out.", "With the Fermi level at the valence-band top, the formation energy is 7.55 eV at a charge of +1. By these runs that charge is never stable, and in a larger cell the defect may not keep it."]}, "run_times": {"this_property": ["Our DFT code, r²SCAN single point (8 atoms, 60 k-points): 10 s on 4 vCPUs (AMD EPYC).", "Our DFT code, HSE06 single point with band energies (8 atoms, 100 k-points, bands at 3 k-points): 93 s on 16 vCPUs (AMD EPYC).", "Our DFT code, r²SCAN single point with band energies (8 atoms, 5×5×5 k-mesh, bands at 4 k-points): 16 s on 4 vCPUs (AMD EPYC).", "Our DFT code, r²SCAN DFPT permittivity and Born charges with their ground state (8 atoms, 60 k-points): 2.7 min on 16 vCPUs (AMD EPYC).", "Our DFT code, r²SCAN DFPT Γ-point phonons with their ground state (8 atoms, 60 k-points): 16 min on 16 vCPUs (AMD EPYC).", "pydefect, finite-size charge corrections, 9 runs: 2 to 4 s each on 4 vCPUs, summing to 26 s.", "Its runs, timed or not, include those on the perfect crystal, and any on an element, but not those behind its hull of competing phases."]}}